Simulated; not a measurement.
{"formula": "C13H14OS", "space_group": "P-1", "property": "Bader charges", "method": {"name": "r²SCAN+rVV10, with Bader's analysis of the density", "program": "our DFT code", "known_error": "In our tests on over 100 crystals, our DFT code's and VASP's mean charges of an element differed by 0.01 e in the median, and by about 0.3 e at most, in perchlorates, where our DFT code's match a calculation with all the electrons."}, "notes": ["Sites are numbered by element in the order of the structure's list, and are given only where an element's atoms differ by 0.05 e or more.", "A Bader charge is not an oxidation state: in a salt it's usually smaller, and in an alloy it also counts how the atoms share the space.", "Our own script averages the atoms' charges, and gives any maximum of the density on a bond between two like atoms of a non-metal or metalloid to those atoms.", "The remaining notes are on the crystal's structure and ground state.", "In a crystal of molecules, the gap in r²SCAN+rVV10 was typically 35 to 45% narrower than by G₀W₀ in our tests."], "structure": {"cell": {"a": 7.49, "b": 8.437, "c": 9.747, "alpha": 81.83, "beta": 75.76, "gamma": 62.47}, "sites": [["C", "2i", 0.0373, 0.2527, 0.4122], ["C", "2i", 0.0585, 0.6674, 0.4422], ["C", "2i", 0.1071, 0.7961, 0.3319], ["C", "2i", 0.194, 0.7196, 0.1845], ["C", "2i", 0.2076, 0.0109, 0.0895], ["C", "2i", 0.2341, 0.8452, 0.0729], ["C", "2i", 0.2334, 0.2857, 0.9835], ["C", "2i", 0.2568, 0.1131, 0.9701], ["C", "2i", 0.2804, 0.3822, 0.8658], ["C", "2i", 0.331, 0.0385, 0.8343], ["C", "2i", 0.3549, 0.8613, 0.8205], ["C", "2i", 0.3531, 0.3085, 0.7315], ["C", "2i", 0.3784, 0.139, 0.7158], ["H", "2i", 0.0335, 0.0785, 0.6691], ["H", "2i", 0.0465, 0.3689, 0.5912], ["H", "2i", 0.0765, 0.3447, 0.3348], ["H", "2i", 0.0691, 0.7784, 0.6249], ["H", "2i", 0.0875, 0.6808, 0.155], ["H", "2i", 0.1792, 0.1294, 0.4154], ["H", "2i", 0.1507, 0.0656, 0.1938], ["H", "2i", 0.1993, 0.543, 0.446], ["H", "2i", 0.1774, 0.3416, 0.0879], ["H", "2i", 0.2167, 0.8295, 0.3625], ["H", "2i", 0.263, 0.5152, 0.8762], ["H", "2i", 0.3375, 0.5958, 0.1839], ["H", "2i", 0.39, 0.3857, 0.64], ["H", "2i", 0.4335, 0.0819, 0.612], ["O", "2i", 0.3067, 0.7737, 0.9415], ["S", "2i", 0.4345, 0.7529, 0.672]], "relaxed_in": "r²SCAN+rVV10", "starting_structure": "a measured one from the Crystallography Open Database"}, "values": {"mean_charges_e": {"C": 0.04, "H": 0.04, "O": -1.16, "S": 0.11}, "charges_of_unlike_sites_e": {"C1": -0.03, "C2": 0.04, "C3": 0.03, "C4": 0.03, "C5": 0.04, "C6": 0.42, "C7": -0.03, "C8": -0.01, "C9": -0.04, "C10": 0.0, "C11": 0.15, "C12": -0.03, "C13": -0.02, "H1": 0.01, "H2": 0.0, "H3": -0.01, "H4": 0.01, "H5": 0.03, "H6": 0.0, "H7": 0.09, "H8": 0.0, "H9": 0.06, "H10": 0.0, "H11": 0.09, "H12": 0.06, "H13": 0.07, "H14": 0.1}, "mean_basin_volumes_Å3": {"C": 9.7, "H": 6.6, "O": 14.1, "S": 31.8}}, "ground_state": {"method": "r²SCAN+rVV10", "program": "our DFT code", "energy_above_hull_meV_per_atom": 139, "magnetic_order": "none"}, "notes_on_the_results": {"notes": ["The remaining notes are on the crystal's structure and ground state.", "Its volume ends 8% smaller than in the measured structure from which it began. The calculation leaves out thermal and zero-point expansion."]}, "run_times": {"this_property": ["Our DFT code, r²SCAN+rVV10 single point with Bader charges (58 atoms, 80 k-points): 28 s on 16 vCPUs (AMD EPYC)."]}}